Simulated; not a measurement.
{"series": "Core levels of metals with adsorbed O", "what_changes": "the metal, with its usual cover of O", "about": "These values are gathered from the members' own records, and the series may have further members that aren't given here. A pair of members is compared in the methods that have both. The methods disagree on it if two put it in opposite orders, each by more than any stated margin, and it's otherwise too close to tell if one is within that margin. Signs are counted likewise. A percentage is null where the mean size is within the margin. Agreement between methods doesn't show that they're right.", "quantities": [{"quantity": "O 1s binding energy from the Fermi level, in eV", "methods_and_checks": ["Plane-wave PAW DFT in VASP 6.6.1, as the difference of total energies with and without a core hole, corrected on a surface for the hole's periodic images. Each functional takes the same structure, which r²SCAN+rVV10 in our DFT code relaxed, mostly from a learned potential's proposal. Each element's binding energies are tied to one measured line, so the functionals' agreement on their size shows little, and it's their changes between members that test them. The runs have a frozen core, and on our test molecules r²SCAN's 2p shifts of Al, Si, P and S were on average 6 to 7% larger than all-electron PySCF's, by up to 0.6 eV, and some metals' were off by as large a share or more. A small shift whose initial- and final-state parts nearly cancel can be off by a larger one. A member with unlike atoms of an element gives the sort that its note names. Unless the quantity names an element, that atom can be of another element from one member to the next, as the one that binds comes first. Outside metals each face has its own zero, its vacuum level, so a change of binding energy between faces includes that of their potentials, and spectra wouldn't show it as it stands. Members can differ in their site and coverage, and their own records have the known errors."], "members": [{"member": "Mo(110), with half a layer of O in threefold hollows (2×1)", "note": "1s of O bonded to 3 Mo", "r²SCAN": 530.12, "RPBE": 530.19, "PBEsol": 530.4}, {"member": "Ru(0001), with a quarter layer of O in hcp hollows (2×2)", "note": "1s of O bonded to 3 Ru", "r²SCAN": 530.12, "RPBE": 530.24, "PBEsol": 530.45}, {"member": "W(110), with half a layer of O in threefold hollows (2×1)", "note": "1s of O bonded to 3 W; its sort is unchecked against measurements", "r²SCAN": 530.49, "RPBE": 530.56, "PBEsol": 530.75}, {"member": "Ir(111), with a quarter layer of O in fcc hollows (2×2)", "note": "1s of O bonded to 3 Ir", "r²SCAN": 530.22, "RPBE": 530.38, "PBEsol": 530.59}, {"member": "Pt(111), with a quarter layer of O in fcc hollows (2×2)", "note": "1s of O bonded to 3 Pt", "r²SCAN": 530.16, "RPBE": 530.3, "PBEsol": 530.52}], "agreement": {"margin": 0.1, "all methods": {"on_each_member's_sign": {"agree": 5, "disagree": 0}, "on_each_pair's_order": {"agree": 4, "disagree": 0, "too_close_to_tell": 6}}, "RPBE against r²SCAN": {"on_each_member's_sign": {"agree": 5, "disagree": 0}, "on_each_pair's_order": {"agree": 4, "disagree": 0, "too_close_to_tell": 6}, "mean_difference": 0.112, "mean_absolute_difference_as_percent_of_the_mean_size": 0.0, "mean_absolute_difference_in_changes_between_members_as_percent_of_their_mean_size": 29.8}, "PBEsol against r²SCAN": {"on_each_member's_sign": {"agree": 5, "disagree": 0}, "on_each_pair's_order": {"agree": 4, "disagree": 0, "too_close_to_tell": 6}, "mean_difference": 0.32, "mean_absolute_difference_as_percent_of_the_mean_size": 0.1, "mean_absolute_difference_in_changes_between_members_as_percent_of_their_mean_size": 35.7}}}, {"quantity": "shift from the substrate's own line, of a top atom of the substrate's cation, metal or semiconductor, in eV", "methods_and_checks": ["Plane-wave PAW DFT in VASP 6.6.1, as the difference of total energies with and without a core hole, corrected on a surface for the hole's periodic images. Each functional takes the same structure, which r²SCAN+rVV10 in our DFT code relaxed, mostly from a learned potential's proposal. Each element's binding energies are tied to one measured line, so the functionals' agreement on their size shows little, and it's their changes between members that test them. The runs have a frozen core, and on our test molecules r²SCAN's 2p shifts of Al, Si, P and S were on average 6 to 7% larger than all-electron PySCF's, by up to 0.6 eV, and some metals' were off by as large a share or more. A small shift whose initial- and final-state parts nearly cancel can be off by a larger one. A member with unlike atoms of an element gives the sort that its note names. Unless the quantity names an element, that atom can be of another element from one member to the next, as the one that binds comes first. Outside metals each face has its own zero, its vacuum level, so a change of binding energy between faces includes that of their potentials, and spectra wouldn't show it as it stands. Members can differ in their site and coverage, and their own records have the known errors."], "members": [{"member": "Mo(110), with half a layer of O in threefold hollows (2×1)", "note": "3d5/2 of Mo bonded to 2 O and 10 Mo", "r²SCAN": 0.39, "RPBE": 0.33, "PBEsol": 0.33}, {"member": "Ru(0001), with a quarter layer of O in hcp hollows (2×2)", "note": "3d5/2 of Ru bonded to O and 9 Ru", "r²SCAN": 0.1, "RPBE": 0.08, "PBEsol": 0.08}, {"member": "W(110), with half a layer of O in threefold hollows (2×1)", "note": "4f7/2 of W bonded to 2 O and 10 W; its sort is unchecked against measurements", "r²SCAN": 0.37, "RPBE": 0.33, "PBEsol": 0.32}, {"member": "Ir(111), with a quarter layer of O in fcc hollows (2×2)", "note": "4f7/2 of Ir bonded to O and 9 Ir", "r²SCAN": -0.1, "RPBE": -0.1, "PBEsol": -0.1}, {"member": "Pt(111), with a quarter layer of O in fcc hollows (2×2)", "note": "4f7/2 of Pt bonded to O and 9 Pt", "r²SCAN": 0.35, "RPBE": 0.3, "PBEsol": 0.29}], "agreement": {"margin": 0.1, "all methods": {"on_each_member's_sign": {"agree": 3, "disagree": 0, "too_close_to_tell": 2}, "on_each_pair's_order": {"agree": 7, "disagree": 0, "too_close_to_tell": 3}}, "RPBE against r²SCAN": {"on_each_member's_sign": {"agree": 3, "disagree": 0, "too_close_to_tell": 2}, "on_each_pair's_order": {"agree": 7, "disagree": 0, "too_close_to_tell": 3}, "mean_difference": -0.034, "mean_absolute_difference_as_percent_of_the_mean_size": 13.0, "mean_absolute_difference_in_changes_between_members_as_percent_of_their_mean_size": 12.0}, "PBEsol against r²SCAN": {"on_each_member's_sign": {"agree": 3, "disagree": 0, "too_close_to_tell": 2}, "on_each_pair's_order": {"agree": 7, "disagree": 0, "too_close_to_tell": 3}, "mean_difference": -0.038, "mean_absolute_difference_as_percent_of_the_mean_size": 14.5, "mean_absolute_difference_in_changes_between_members_as_percent_of_their_mean_size": 12.8}}}]}